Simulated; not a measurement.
{"formula": "Pt4Si", "space_group": "P4/nmm", "property": "surface energy and work function", "of": {"face": "(0 0 1)", "terminations": ["half a plane of Si, with 2 Pt at 1.48 Å beneath it as cut", "half a plane of Si, with 2 Pt at 1.39 Å beneath it as cut"]}, "method": {"name": "r²SCAN on a slab", "program": "dft", "known_error": "In our r²SCAN tests, work functions were 0.2 eV too low on average and up to 0.7 (37 faces of 16 crystals), and five elements' mean surface energies within 21% of measurement; compounds' are untested."}, "notes": ["The surface stress is rough: in our test on one face of a metal, it went from 0.8 to 1.9 N/m with the mesh and the thickness.", "The cut leaves half of one plane on each side, and a face that ends in a whole plane can have very different values.", "The cut breaks 25.7 Pt–Si (2.41 to 2.47 Å) and 12.8 Pt–Pt (2.86 Å) bonds per nm², for the two new faces together.", "The slab's two sides differ, so its energy and stress are their means, and any pair of numbers is in the order of the terminations.", "The slab is bare and stoichiometric. A learned potential (PET-OMat) chose its cut and starting positions, from which r²SCAN relaxed it, with its middle held. A reconstruction may have been missed, and no other thickness was tried.", "The values leave out spin–orbit coupling."], "structure": {"origin_choice": 2, "cell": {"a": 3.949, "c": 9.865}, "sites": [["Pt", "2a", 0.75, 0.25, 0], ["Pt", "2c", 0.25, 0.25, 0.4996], ["Pt", "4f", 0.75, 0.25, 0.2901], ["Si", "2c", 0.25, 0.25, 0.1497]], "relaxed_in": "r²SCAN", "starting_structure": "a calculated one, made by putting other elements into a structure from the Materials Project or the Crystallography Open Database and relaxing it with the learned potential PET-OMat", "slab": {"atoms": 40, "thickness_A": 19.7, "surface_cell": {"a": 5.58, "b": 5.58, "gamma": 90.0}}}, "values": {"mean_surface_energy_J_per_m2": 1.84, "work_function_eV": [5.11, 5.25], "mean_tensile_surface_stress_averaged_over_directions_N_per_m": 2.7, "outer_atoms_move_out_from_slab_middle_A": [{"Si": -0.27}, {"Si": -0.39}]}, "ground_state": {"method": "r²SCAN", "program": "dft", "energy_above_hull_meV_per_atom": 4, "magnetic_order": "none"}, "notes_on_the_results": {"notes": ["Another cut of this face gives 1.92 J/m², as the mean of its two sides."]}, "run_times": {"this_property": ["The learned potential PET-OMat, first guess at the structure, which DFT may not use (10 atoms): 8 s on 4 vCPUs (Intel Xeon).", "The learned potential PET-OMat, screening and relaxations of candidate slabs, 3 runs (at most 112 atoms): from 34 s (1 face) to 3.4 min (12 faces) on 16 vCPUs (AMD EPYC), summing to 4.9 min.", "r²SCAN relaxation in a fixed cell (50 atoms, 21 k-points, cell with vacuum, 5 steps): 84 s on 16 vCPUs (AMD EPYC).", "r²SCAN single point, 2 runs: 2.4 min (10 atoms, 1,550 k-points) and 3.2 min (50 atoms, 50 k-points, cell with vacuum) on 4 vCPUs.", "r²SCAN single point (20 atoms, 700 k-points): 23 s on 16 vCPUs (AMD EPYC).", "r²SCAN relaxation in a fixed cell, 3 runs (cell with vacuum): from 16 s (20 atoms, 100 k-points, 4 steps) to 35 s (30 atoms, 40 k-points, 5 steps) on 16 vCPUs (AMD EPYC), summing to 84 s.", "r²SCAN single point, 5 runs: from 10 s (10 atoms, 1,372 k-points) to 42 s (40 atoms, 100 k-points, cell with vacuum) on 16 vCPUs (AMD EPYC), summing to 2.0 min.", "Together these used 3.1 vCPU-hours.", "These runs were for 4 cuts of its faces together."]}}